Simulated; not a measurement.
{"formula": "FePd6Cu5", "space_group": "Cmmm", "property": "electric field gradients and quadrupole couplings", "method": {"name": "r²SCAN", "program": "our DFT code", "known_error": "In our tests on 74 crystals, none a known magnet or with a U, 83 quadrupole couplings lay typically 10% from the measured ones, but small ones can be far off, and in four salts with nearly degenerate d orbitals Fe's Mössbauer splittings were mostly 1.6 to 3 times too large."}, "notes": ["The gradients are for atoms at rest. Vzz is the tensor's principal value of largest size. A coupling is the size of eQVzz/h, for the isotope's tabulated quadrupole moment Q (Stone, IAEA, INDC(NDS)-0833, 2021). A site's number counts its element's sites in the structure's order.", "The gradients are those of the magnetic state, whose order, uneven filling of the orbitals or slight distortion can give a site a gradient or an asymmetry that the structure's symmetry forbids. Where it makes a site's atoms differ, the largest is given. An NQR line leaves out the hyperfine field of that order, which would split it.", "The remaining notes are on the crystal's structure and ground state.", "r²SCAN can give a metal moments that are too large, or that the real one lacks, and can choose the wrong order."], "caution": "Some of these results are doubtful; see the notes after them.", "values": {"sites": {"Fe": {"Vzz_1e21_V_per_m2": null}, "Pd1": {"Vzz_1e21_V_per_m2": -3.05, "asymmetry": 0.79, "isotope": "105Pd", "quadrupole_coupling_size_MHz": 48.7, "highest_NQR_line_MHz": 13.3}, "Pd2": {"Vzz_1e21_V_per_m2": 3.02, "asymmetry": 0.05, "isotope": "105Pd", "quadrupole_coupling_size_MHz": 48.1, "highest_NQR_line_MHz": 14.4}, "Cu1": {"Vzz_1e21_V_per_m2": 0.62, "asymmetry": 0.93, "Vzz_axis": "along c", "isotope": "63Cu", "quadrupole_coupling_size_MHz": 3.29, "highest_NQR_line_MHz": 1.87}, "Cu2": {"Vzz_1e21_V_per_m2": -0.36, "asymmetry": 0.2, "Vzz_axis": "along c", "isotope": "63Cu", "quadrupole_coupling_size_MHz": 1.91, "highest_NQR_line_MHz": 0.964}, "Cu3": {"Vzz_1e21_V_per_m2": 0.2, "asymmetry": 0.63, "Vzz_axis": "along b", "isotope": "63Cu", "quadrupole_coupling_size_MHz": 1.08, "highest_NQR_line_MHz": 0.577}}}, "structure": {"cell": {"a": 4.223, "b": 12.65, "c": 5.983}, "sites": [["Fe", "2a", 0, 0, 0], ["Pd", "4l", 0, 0.5, 0.2482], ["Pd", "8n", 0, 0.1657, 0.2498], ["Cu", "2d", 0, 0, 0.5], ["Cu", "4i", 0, 0.3319, 0], ["Cu", "4j", 0, 0.3333, 0.5]], "relaxed_in": "r²SCAN", "starting_structure": "a calculated one from the Alexandria database"}, "ground_state": {"method": "r²SCAN", "program": "our DFT code", "energy_above_hull_meV_per_atom": 0, "magnetic_order": "ferromagnetic"}, "notes_on_the_results": {"notes": ["In 10²¹ V/m², Vzz comes out as +0.65 (asymmetry 0.53) at Fe. That isn't given as a value, since it changes much with the k-points.", "At Cu2, a coarser mesh of k-points changes the gradient by 8%.", "At Cu3, a coarser mesh of k-points changes the gradient by 7%.", "By Löwdin's projections, Cu1's d orbitals hold 9.78 electrons, and dxy + dx²−y² − (dxz + dyz)/2 − dz² is +0.01, with z along the axis of Vzz; Cu2's d orbitals hold 9.77 electrons, and dxy + dx²−y² − (dxz + dyz)/2 − dz² is −0.01, with z along the axis of Vzz; Cu3's d orbitals hold 9.78 electrons, and dxy + dx²−y² − (dxz + dyz)/2 − dz² is 0.00, with z along the axis of Vzz. These counts move charge from anions to cations, so they compare only between sites with like neighbours, and to about 0.03 electron. A positive imbalance makes Vzz more positive, but uneven p orbitals, which aren't counted, often outweigh it.", "The gradient at Pd1 and Pd2 is what is left of large parts that cancel. In our repeats of gradients over 0.3 × 10²¹ V/m² that passed our other checks, our DFT code's and VASP's sizes differed by over a quarter at 3 of 36 sites of Pd and 12 of 55 of Pt.", "At Pd1 and Pd2, a coarser mesh of k-points may change the gradient by up to a quarter, or by 0.04 × 10²¹ V/m² where it is small.", "Where the asymmetry is near 1, Vzz's sign and axis say little."]}, "run_times": {"this_property": ["Our DFT code, r²SCAN single point with electric field gradients, 2 runs (12 atoms, spin-polarised): 42 s (540 k-points) and 74 s (1,152 k-points) on 16 vCPUs (AMD EPYC).", "Our DFT code, r²SCAN single point (12 atoms, 576 k-points, spin-polarised): 65 s on 16 vCPUs (AMD EPYC).", "Together these used 48 vCPU-minutes."]}}